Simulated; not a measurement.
{"formula": "K2CuBr2Cl2", "space_group": "Fmmm", "property": "band gap", "method": {"name": "HSE06, without phonons or spin–orbit coupling", "program": "dft", "known_error": "In our tests on 44 magnetic insulators of 3d metals, HSE06 missed the measured gap, mostly an edge of absorption, by 0.7 eV on average, and was usually too wide."}, "notes": ["Whether the gap is direct is judged in the zone of the magnetic cell, which is twice as large as the crystal's primitive cell and folds its bands.", "The remaining notes are on the crystal's structure and ground state.", "r²SCAN+rVV10 can choose the wrong magnetic order, or give one to a crystal that really has none."], "caution": "The crystal's structure or ground state is in some doubt; see the notes after the results.", "structure": {"cell": {"a": 8.188, "b": 9.472, "c": 10.746}, "sites": [["K", "8f", 0.25, 0.25, 0.25], ["Cu", "4a", 0, 0, 0], ["Br", "8h", 0, 0.2589, 0], ["Cl", "8i", 0, 0, 0.2095]], "relaxed_in": "r²SCAN+rVV10", "starting_structure": "a calculated one from the Alexandria database"}, "values": {"band_gap_eV": 2.38, "gap_type": "indirect", "least_direct_gap_eV": 2.56, "sizes_of_the_largest_moments_within_atomic_spheres_μB": {"Cu": 0.58}}, "ground_state": {"method": "r²SCAN+rVV10", "program": "dft", "energy_above_hull_meV_per_atom": 17, "band_gap_eV": 0.98, "magnetic_order": "antiferromagnetic"}, "notes_on_the_results": {"notes": ["The remaining notes are on the crystal's structure and ground state.", "A non-collinear magnetic order, of which none was calculated, is likely to be lower."]}, "run_times": {"this_property": ["HSE06 single point with band energies (14 atoms, 18 k-points, bands at 6 k-points, spin-polarised): 21 s on 16 vCPUs (AMD EPYC)."]}}